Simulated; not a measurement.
{"step": "cyclo[CH2CH2CH2CH2CH2CH]* → cyclo[CH2CH2CH2CH2CHCH]* + H*", "face": "Mo(111)", "about": "Part of a network of reactions for the thermal atomic layer deposition of Mo on itself. The slab was cut from the crystal at rev-vdW-DF2's lattice (a = 3.149 Å), and is 9.7 Å thick, with its lowest 50% of atoms held. In rev-vdW-DF2 its surface energy is 8% above that of the lowest face that was tried, (110). In rev-vdW-DF2's tests of this slab with Cl, CO and an adatom, a finer k-mesh than the energies' moved an energy of adsorption by up to 0.03 eV (1.5%), a wider cell (where the site was the same) by 0.010 eV (0.6%), and more held layers by 0.06 eV (3.7%), where the percentages are of those energies' mean size.", "method": "Plane-wave PAW DFT in our DFT code. rev-vdW-DF2 made the structures and vibrations, from starts that learned potentials proposed, and r²SCAN+rVV10, optB88-vdW and RPBE are single points on those structures. optB88-vdW is close kin to rev-vdW-DF2, so their agreement shows little, and RPBE has no dispersion, so it binds large fragments too weakly. A star marks what is adsorbed. Each fragment is alone in its cell on a clean face, where a film that grows is crowded and rough. Energies are electronic, with no zero-point energy unless they say so. The slab is Mo84, with its lowest 42 atoms held, in a cell of 1.20 nm² by 27.5 Å, with a dipole correction. Its k-mesh is 2×2 shifted for structures and 3×3 shifted for energies, which are extrapolated from a Gaussian smearing of 0.2 eV. Each energy had a search for lower electronic states. rev-vdW-DF2's also tested for a magnet, and the other methods have spin only where it found one. Wavenumbers are with the slab held still, so by the reduced mass the stretch of a bond to one of its atoms is too low, by up to about half where that atom is much the lighter. Reactants and products are each at their lowest found, and apart, from runs that aren't among those timed here. Atoms count as bonded within 1.22 times the sum of their covalent radii plus 0.1 Å, and hollows of different stacking aren't told apart.", "search": "The learned potential PET-MAD began 18 scans and 40 guesses with the bonds half made, and refined the lowest, which it also tried at 24 other places. Another learned potential climbed from 32 copies of the lowest tops. DFT tried 4 of the lowest paths, and a lower one may exist. Moves between sites and conformers are taken to be faster than the step. One calculator jumped between all these structures, which is the likely cause of any warning on its trajectory's energy.", "known_errors": ["Against 15 barriers of small molecules on Ru, Rh, Ir and NiAl, derived from measurements (three are those of functionals that match molecular beams, one of them RPBE), the mean absolute error was 0.41 eV (46% of the mean size) in rev-vdW-DF2, 0.50 (55%) in r²SCAN+rVV10, 0.35 (39%) in optB88-vdW and 0.16 (18%) in RPBE. On average rev-vdW-DF2 put the 7 from the gas 0.56 eV (77%) too low, the 5 splittings on the surface 0.29 eV (31%) too low and the 3 recombinations 0.28 eV (22%) too high. In rev-vdW-DF2, 29 differences between them of over 0.2 eV (0.87 on average) were 58% off, and 86% had the right sign. So rev-vdW-DF2 missed our pass mark (0.2 eV and 25%, with differences under 50% off and 85% right in sign). RPBE met it. Trends between faces are barely tested. No measured case had a halogen, a precursor or a large ligand, or was on Mo or a silicide.", "A random 162 steps were searched again on PET-MAD alone, about three times as hard and from another seed. In rev-vdW-DF2 its top was over 0.1 eV lower (about 14% of a typical barrier) in 24, and that much higher in 11. Only 10 of the lower ones were converged saddles that lead to the products, and those were at most 0.5 eV lower.", "As a test of the program alone, VASP made r²SCAN+rVV10 single points on the same structures for 1099 steps of smaller fragments without spin. Its barriers differed from our DFT code's by a mean 0.004 eV (0.6% of their mean size), and by at most 0.03."], "outcome": "The top is a saddle that was converged on DFT's forces, with a negative curvature along its mode. DFT relaxations from its two sides gave the structures before and after it. Those could stop at 0.05 eV/Å, so either may be a shelf and no true minimum.", "top_above_the_reactants_eV": {"rev-vdW-DF2": 0.38, "r²SCAN+rVV10": 0.45, "optB88-vdW": 0.45, "RPBE": 0.54, "range": "0.16 eV, 35% of their mean size (0.07 eV without RPBE)"}, "reaction_energy_eV": {"rev-vdW-DF2": -0.42, "r²SCAN+rVV10": -0.48, "optB88-vdW": -0.34, "RPBE": -0.05, "range": "0.43 eV, 133% of their mean size (0.14 eV without RPBE)", "signs": "agree"}, "rates": {"about": "By transition-state theory, at kT/h over the highest in free energy of the top and the two sides, with no tunnelling, diffusion or count of equivalent paths. Where two fragments meet, a constant is per site, and is to be multiplied by both coverages. The adsorbate's atoms vibrate harmonically on a rigid slab, with imaginary modes and those under 50 cm⁻¹ raised to that, which understates the entropy of what is loosely bound.", "°C": [200, 300, 400], "forward": {"rev-vdW-DF2_zero_point_change_to_the_top_eV": -0.18, "rev-vdW-DF2_prefactor_over_the_top_at_300_°C_per_s": "7.5e+12", "log10_rate_constant_per_s": {"rev-vdW-DF2": [10.7, 11.1, 11.4], "r²SCAN+rVV10": [10.0, 10.5, 11.0], "optB88-vdW": [9.9, 10.5, 10.9], "RPBE": [9.0, 9.8, 10.3], "range": [1.7, 1.3, 1.1], "range_without_RPBE": [0.8, 0.6, 0.5]}}, "backward": {"rev-vdW-DF2_zero_point_change_to_the_top_eV": 0.01, "rev-vdW-DF2_prefactor_over_the_top_at_300_°C_per_s": "2.4e+13", "log10_rate_constant_per_s": {"rev-vdW-DF2": [4.7, 6.3, 7.4], "r²SCAN+rVV10": [3.4, 5.1, 6.4], "optB88-vdW": [4.8, 6.4, 7.4], "RPBE": [7.0, 8.1, 9.0], "range": [3.6, 3.0, 2.6], "range_without_RPBE": [1.4, 1.3, 1.0]}}}, "in_rev-vdW-DF2": {"apart": {"cyclo[CH2CH2CH2CH2CH2CH]*": "C to 2 Mo; H to 1 Mo; C to 1 Mo (×2)", "cyclo[CH2CH2CH2CH2CHCH]*": "C to 2 Mo (×2); H to 1 Mo (×4)", "H*": "H to 2 Mo"}, "along_the_path": {"before": {"eV_against_the_top_on_the_structures_mesh": -0.22, "parting_C3–H4_Å": 1.15, "bonded": "C to 2 Mo; C to 1 Mo; H to 1 Mo"}, "top": {"eV_against_the_top_on_the_structures_mesh": 0.0, "parting_C3–H4_Å": 1.51, "bonded": "C to 2 Mo; C to 1 Mo (×2); H to 1 Mo (×2)"}, "after": {"eV_against_the_top_on_the_structures_mesh": -0.42, "parting_C3–H4_Å": 2.62, "bonded": "C to 2 Mo; C to 1 Mo (×2); H to 2 Mo; H to 1 Mo (×2)"}}, "at_the_top": {"bonds_to_the_slab_Å": {"C1–Mo(s)": [2.34, 2.49], "C3–Mo(s)": [2.2], "H4–Mo(s)": [1.83], "C6–Mo(s)": [2.61], "H7–Mo(s)": [2.15]}, "own_bonds_Å": {"C1–C3": 1.5, "C3–C6": 1.52, "C6–H7": 1.15, "C6–C9": 1.53, "C9–C12": 1.53, "C1–C15": 1.53, "C12–C15": 1.52}, "bader_charge_e": -0.67, "bader_charges_e": {"C1": -0.3, "C3": -0.16, "C6": -0.01, "C9": 0.05, "C12": 0.03, "C15": 0.06}, "work_function_eV": {"clean": 4.27, "with_it": 3.62}, "d_band_centre_of_the_bonded_atoms_when_clean_eV": -0.15, "largest_move_of_a_slab_atom_Å": 0.21, "wavenumbers_cm-1": "859i 49 64 109 126 185 237 315 357 430 446 533 609 646 753 804 836 849 877 891 978 1000 1027 1040 1072 1082 1108 1128 1215 1226 1236 1267 1286 1303 1320 1325 1400 1417 1435 1458 1589 2425 2690 2719 2850 2875 2918 2963 2966 2972 2983", "structure_Å": "C1 0.00 0.00 1.73; H2 0.57 -0.96 1.70; C3 -1.39 -0.32 2.20; H4 -2.23 -0.96 1.12; H5 -1.52 -1.26 2.75; C6 -2.18 0.86 2.72; H7 -2.51 1.55 1.87; H8 -3.13 0.52 3.16; C9 -1.38 1.77 3.67; H10 -1.99 2.64 3.95; H11 -1.15 1.21 4.59; C12 -0.09 2.22 2.99; H13 -0.35 2.80 2.08; H14 0.49 2.89 3.64; C15 0.76 1.02 2.58; H16 1.14 0.52 3.50; H17 1.69 1.37 2.07; Mo(s) 0.74 0.11 -0.64; Mo(s) -1.68 0.52 0.18"}}, "run_times": ["a search for a fragment's poses with the learned potential PET-MAD (101 atoms): 586 s on 16 vCPUs (AMD EPYC).", "a search for a step's saddles with the learned potential PET-MAD (101 atoms): 891 s on 16 vCPUs (AMD EPYC).", "rev-vdW-DF2 search for a saddle and its ends in our DFT code, with the learned potential PET-MAD choosing the steps, 2 runs (101 atoms): 1,448 to 2,145 s each on 16 vCPUs (Intel Xeon).", "rev-vdW-DF2 relaxation of a slab in our DFT code (84 atoms): 71 s on 16 vCPUs (Intel Xeon).", "rev-vdW-DF2 single point on a slab in our DFT code, with a search for lower electronic states, 3 runs (84 to 101 atoms): 73 to 597 s each on 16 vCPUs (AMD EPYC, Intel Xeon).", "r²SCAN+rVV10 single point on a slab in our DFT code, with a search for lower electronic states, 2 runs (84 to 101 atoms): 220 to 359 s each on 16 vCPUs (AMD EPYC, Intel Xeon).", "optB88-vdW single point on a slab in our DFT code, with a search for lower electronic states, 2 runs (84 to 101 atoms): 70 to 326 s each on 16 vCPUs (AMD EPYC, Intel Xeon).", "RPBE single point on a slab in our DFT code, with a search for lower electronic states, 2 runs (84 to 101 atoms): 80 s each on 16 vCPUs (AMD EPYC).", "searches for saddles and their ends with a learned potential, and not DFT (101 atoms): 37 s on one shared H100.", "rev-vdW-DF2 force constants of an adsorbate by finite differences in our DFT code, 3 runs (101 atoms): 940 to 1,031 s each on 16 vCPUs (AMD EPYC, Intel Xeon)."]}